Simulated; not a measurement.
{"formula": "FeAl2B2", "space_group": "P4/mbm", "property": "magnetic ordering temperature, exchange couplings and magnons", "method": {"name": "r²SCAN linear response, with a classical Monte Carlo", "program": "The DFT code and UppASD 6.0.2"}, "notes": ["The spins are turned slightly, with all the electrons free to relax, and the energy is mapped on E = −Σ J e·e over pairs of unit vectors, so a positive J favours parallel spins.", "The model leaves out anisotropy, which can hold a collinear order against a small gain.", "The Curie–Weiss temperature is much rougher than an ordering temperature, and can have the wrong sign where couplings compete.", "A coupling's neighbours are the number of such pairs that an atom of its first site has, on average.", "The remaining notes are on the crystal's structure and ground state.", "r²SCAN puts the magnetic metals Cr, Fe and Co too low in energy beside many of their compounds, so one that has been made can seem unstable, most of all where that element is among its competing phases.", "r²SCAN can give a metal moments that are too large, or that the real one lacks, and can choose the wrong order."], "caution": "Some of these results are doubtful; see the notes after them.", "structure": {"cell": {"a": 5.497, "c": 3.153}, "sites": [["Fe", "2a", 0, 0, 0], ["Al", "4h", 0.1855, 0.6855, 0.5], ["B", "4g", 0.3906, 0.8906, 0]], "relaxed_in": "r²SCAN", "starting_structure": "a calculated one from the Alexandria database"}, "values": {"neel_temperature_K": null, "mean_field_temperature_K": null, "curie_weiss_temperature_K": 79, "model_keeps_the_order": false, "magnon_bandwidth_meV": null, "mean_spins_with_what_they_induce_μB": {"Fe": 0.53}, "chief_couplings": [{"pair": "Fe–Fe", "distance_Å": 3.15, "neighbours": 2, "spins": "parallel", "J_meV": 14.8}, {"pair": "Fe–Fe", "distance_Å": 3.89, "neighbours": 4, "spins": "opposed", "J_meV": -6.3}, {"pair": "Fe–Fe", "distance_Å": 5.0, "neighbours": 8, "spins": "opposed", "J_meV": 1.7}, {"pair": "Fe–Fe", "distance_Å": 5.5, "neighbours": 4, "spins": "parallel", "J_meV": -1.3}, {"pair": "Fe–Fe", "distance_Å": 6.31, "neighbours": 2, "spins": "parallel", "J_meV": 3.6}, {"pair": "Fe–Fe", "distance_Å": 6.34, "neighbours": 8, "spins": "parallel", "J_meV": -1.3}]}, "ground_state": {"method": "r²SCAN", "program": "dft", "energy_above_hull_meV_per_atom": 66, "magnetic_order": "antiferromagnetic", "kind_of_order_is_decided_in_this_method": false}, "notes_on_the_results": {"notes": ["In this calculation it is a metal.", "All of one atom's couplings add up to: Fe +37.2 meV. In such a sum each counts as positive where it favours this order. The model fades them out between 12 and 24 Å, and each sum is of the faded ones, though the chief couplings are given whole. In the model, parallel spins lie 8.4 meV per spin above this order, with the structure held.", "Cooled in UppASD, the model ends in another collinear order, 2.4 meV per spin below this order. That gain is 11.6% of the cooled state's energy. In that state the Fe–Fe pairs at 3.89 Å that are opposed in this order have a mean cosine of 0.00, and the Fe–Fe pairs at 6.34 Å that are parallel in this order have a mean cosine of −1.00.", "In a classical Monte Carlo (UppASD) the cooled state orders at 71 K, against 163 K in mean field. Since that state isn't the collinear order that was calculated, neither of its temperatures is given as a value. Couplings from small turns may not hold so far from the calculated order, so they suggest only that turning some spins would lower it. Moments this small change their size as they turn, which the model leaves out, so the temperatures may be wrong by a factor of two or more.", "The response is on a k-mesh of 1,024 points, with a smearing of 0.1 eV.", "A metal's distant couplings converge slowly. In our test on 142 metals of up to 16 atoms, by the force theorem, a k-mesh 1.5 times as fine, with the couplings faded out by 36 Å, changed the mean-field temperature by a median 1%. It changed those stiffnesses and magnon speeds that we would give as values by a median 3%, and one in ten by over 14%, and it reversed the order's stability against small turns in 9 of the metals.", "The remaining notes are on the crystal's structure and ground state.", "The magnetic order is undecided, since the lowest states are too close to rank with confidence."]}, "run_times": {"this_property": ["r²SCAN single point (10 atoms, 160 k-points, spin-polarised, light settings): 5 s on 4 vCPUs (AMD EPYC).", "r²SCAN single point with exchange couplings (10 atoms, 1,024 k-points, spin-polarised): 22 min on 4 vCPUs (Intel Xeon).", "UppASD, classical Heisenberg Monte Carlo temperature scan with the model's ground state (2 spins and 1,230 couplings per cell, supercells of some thousands of spins): 5.6 min on 4 vCPUs (AMD EPYC).", "Together these used 1.8 vCPU-hours."]}}